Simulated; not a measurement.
{"material": "amorphous SiO₂/largely crystalline HfO₂ with an oxide layer of 50% Al and 50% Ba", "family": "dipole layers between amorphous silica and largely crystalline hafnia", "design": {"dopant": "Ba", "codopant": "Al", "share": 50}, "added_cations_1e14_per_cm2": {"Al": 3.63, "Ba": 3.63}, "method": "Learned potentials made this structure. NEP89 quenched the two films, and PET-MAD relaxed them, and then, with every mass set to 25 u, melted the middle of the stack at 5000 K, held it at 3200 K for 4.5 ps, cooled it to 1400 K in 9 ps and then to 100 K, and relaxed it. r²SCAN at 500 eV (PAW, Γ point, dipole correction) then relaxed it for up to 12 steps, towards 0.12 eV/Å. Atoms tagged 0 stayed where the potentials put them, and those tagged 2 moved as one body. The undoped stacks' and crystalline oxides' values were calculated beforehand in the DFT code, with the same PAW files. A threshold shift is the vacuum step of a blank, which is the same stack with a layer of HfO₂, less this stack's.", "check_against_measurements": "This method missed its check: for six elements, differences between mean shifts were 0.32 V off, where 0.25 was allowed and predicting no change gives 0.44. That supports a large change's direction, and not its size. The other quantities are unchecked. Measured with Al alone, in other stacks: +40 mV for each 10¹⁴/cm² (Suarez-Segovia et al., IEEE Electron Device Letters), and +0.12 V for 0.56 nm of its oxide (Zheng et al., IEEE Transactions on Electron Devices, 2022). No measured shift was compared for Ba.", "limits": "There is no silicon channel, gate metal or fixed charge, and the layer was put at the interface by hand. The potentials have no explicit long-range electrostatics. PET-MAD's energies favour large dipoles more than r²SCAN's do, so it probably exaggerates differences between layers. The slab's free faces can set its gap. The melt's height is fixed by an assumed volume for each oxide, which the added thickness mostly repeats.", "note": "This is one small glass. Its step scatters from glass to glass by 0.6 to 1.2 V, depending on the layer, so only the mean of many is a prediction. A state's shares are as the DFT code divides it among the atoms, and another division would give other shares.", "zero_of_the_shifts": "The blank only adds HfO₂ to HfO₂, which should shift nothing, yet its vacuum step lies 0.26 ± 0.05 V from that of the stack with no layer, for an unknown cause. So the zero of these shifts is unsure by about that much, and those from the blank were mostly more negative than the measured ones.", "threshold_shift_of_all_cells_V": {"mean": -0.695, "standard_error": 0.081, "cells": 128, "mean_from_the_stack_with_no_layer": -0.43}, "r2SCAN": {"vacuum_step_hafnia_less_silica_eV": -2.49, "slab_gap_eV": 2.395, "highest_filled_state_shares": {"O": 0.93, "Si": 0.05, "Hf": 0.0, "Al": 0.0, "Ba": 0.02}, "lowest_empty_state_shares": {"O": 0.42, "Si": 0.0, "Hf": 0.57, "Al": 0.0, "Ba": 0.0}, "threshold_shift_V": 1.524, "largest_force_left_eV_per_angstrom": 0.096, "dopants": {"Al": {"effective_coordination_number": 3.9, "oxygen_bond_angstrom": 1.777, "share_of_its_oxygens_on_Si": 0.38, "share_of_its_oxygens_on_Hf": 0.54}, "Ba": {"effective_coordination_number": 5.9, "oxygen_bond_angstrom": 2.705, "share_of_its_oxygens_on_Si": 0.7, "share_of_its_oxygens_on_Hf": 0.35}}, "Si_O_Si_bridges": 42, "oxygens_on_one_Si": 13, "O_O_bonds": 0}, "HSE06_on_that_structure": {"vacuum_step_hafnia_less_silica_eV": -2.645, "slab_gap_eV": 3.453}, "structure_from_the_learned_potentials": {"cell_angstrom": [10.5, 10.5, 29.0], "elements": "O Si Si Si O O O Si O O O O O O O Si O O Si Si O O Si O O Si O O Si O Si O Si O Si O O O Si O O O O O Si Si O O O Si O O O O Si O O Si O O O O O Si O Si O Si Si Si O O O O Hf O O O Hf Hf O Hf O Hf Hf O O Hf O O O O Hf O O O O Hf Hf O O O Hf O O Hf O O O O Hf O Hf Hf O O Hf Hf Hf O O O O O O O O O Hf O O Hf Hf Hf Hf O O O O Hf O O O O O O Al O Al Ba O Ba Ba Ba Al O O O Al O O O", "tags": "000101011001010100111011011100010111100000010000100101010111101011000101121212111112222212121112122222221121222112121211212212111121221211222111111111111111111111", "positions_angstrom": [[7.743, 0.365, 5.571], [9.655, 6.299, 8.19], [7.18, 1.645, 6.446], [10.299, 6.964, 11.211], [1.966, 5.513, 5.773], [2.891, 3.904, 9.777], [10.245, 7.582, 7.404], [1.682, 8.943, 10.148], [0.581, 10.086, 10.533], [6.762, 8.245, 5.376], [7.498, 1.3, 8.024], [9.81, 2.041, 10.31], [8.402, 5.485, 7.539], [3.296, 0.381, 16.522], [0.429, 5.288, 8.111], [8.424, 2.888, 10.589], [3.124, 0.401, 6.797], [3.268, 7.054, 7.535], [9.344, 9.268, 13.044], [3.663, 4.554, 11.062], [6.457, 0.385, 12.865], [9.973, 4.476, 5.819], [2.58, 7.261, 12.185], [2.22, 8.75, 15.562], [5.882, 6.712, 7.364], [9.782, 4.261, 12.734], [9.21, 7.959, 12.047], [7.121, 9.916, 10.156], [1.796, 0.036, 7.667], [5.55, 1.588, 6.246], [4.544, 6.226, 8.122], [0.942, 7.533, 10.147], [3.195, 3.532, 8.214], [9.29, 6.744, 9.716], [1.966, 2.547, 12.674], [8.533, 3.377, 12.21], [0.562, 3.282, 13.032], [1.057, 1.199, 8.562], [6.973, 10.341, 8.573], [4.412, 6.795, 5.237], [4.245, 4.676, 7.739], [9.366, 8.758, 5.385], [4.045, 2.17, 8.322], [5.228, 4.415, 11.349], [7.913, 9.271, 5.965], [8.308, 4.665, 6.142], [7.144, 5.593, 5.338], [2.264, 9.379, 8.713], [3.147, 3.598, 12.381], [2.872, 6.86, 5.957], [5.365, 10.351, 8.215], [4.735, 6.464, 9.653], [7.734, 9.245, 7.614], [2.803, 8.72, 11.347], [6.051, 6.814, 5.752], [1.732, 1.656, 11.334], [7.751, 3.126, 6.116], [7.397, 0.353, 11.492], [8.866, 0.027, 12.089], [8.304, 9.414, 14.317], [9.434, 4.683, 14.258], [1.903, 3.441, 7.202], [0.274, 9.471, 13.758], [0.908, 4.65, 6.679], [2.929, 5.933, 11.387], [2.848, 9.355, 16.905], [0.64, 10.018, 6.696], [0.274, 8.526, 6.205], [4.538, 0.976, 7.364], [0.652, 1.174, 10.168], [1.712, 7.989, 5.567], [7.208, 1.818, 10.869], [3.767, 6.383, 18.355], [2.113, 5.715, 21.942], [7.941, 2.343, 19.728], [10.086, 2.22, 21.735], [9.684, 1.873, 18.763], [2.114, 9.216, 21.945], [3.037, 2.102, 19.871], [2.353, 5.583, 19.636], [4.33, 0.79, 19.282], [7.641, 5.621, 19.696], [7.411, 0.485, 20.241], [3.579, 9.214, 23.342], [6.244, 0.471, 22.24], [7.359, 2.223, 21.943], [4.831, 5.721, 21.758], [6.244, 7.469, 22.241], [1.778, 2.254, 18.1], [4.874, 0.468, 23.715], [3.217, 4.313, 16.085], [7.69, 3.971, 23.759], [7.956, 9.129, 19.755], [6.155, 3.937, 16.039], [9.029, 4.241, 19.421], [7.356, 9.221, 21.945], [6.057, 0.493, 15.622], [3.579, 2.214, 23.342], [8.836, 2.22, 23.323], [10.128, 7.47, 23.69], [7.688, 0.472, 23.758], [10.085, 5.719, 21.735], [3.578, 5.715, 23.34], [4.831, 9.22, 21.759], [1.334, 7.281, 20.068], [0.563, 0.443, 18.389], [2.431, 7.464, 23.758], [3.748, 3.958, 19.252], [2.431, 3.965, 23.758], [4.875, 7.466, 23.715], [0.999, 0.465, 22.223], [6.5, 7.49, 20.158], [0.174, 7.663, 18.39], [0.999, 3.964, 22.22], [1.52, 0.694, 20.133], [2.431, 0.464, 23.763], [4.697, 4.359, 17.386], [8.836, 5.718, 23.323], [0.09, 3.685, 18.181], [1.256, 3.912, 20.07], [10.13, 3.966, 23.691], [8.887, 7.176, 19.229], [10.127, 0.469, 23.691], [4.875, 3.968, 23.716], [4.37, 8.883, 17.26], [4.832, 2.221, 21.759], [6.926, 1.918, 17.98], [0.554, 0.381, 16.361], [2.522, 2.334, 16.116], [0.927, 5.628, 18.08], [2.114, 2.213, 21.944], [5.375, 7.571, 18.464], [0.999, 7.466, 22.22], [8.835, 9.219, 23.323], [5.293, 0.525, 17.522], [7.358, 5.72, 21.943], [8.221, 2.014, 15.049], [6.611, 3.893, 20.135], [7.689, 7.469, 23.757], [6.244, 3.97, 22.241], [10.084, 9.219, 21.735], [0.693, 3.322, 16.063], [9.702, 9.521, 18.831], [8.876, 3.706, 16.882], [3.43, 7.406, 13.526], [2.486, 1.812, 14.066], [9.597, 3.289, 15.316], [10.004, 5.388, 11.644], [7.381, 2.813, 16.515], [5.862, 3.221, 13.324], [6.367, 5.887, 18.072], [6.949, 6.179, 10.508], [3.867, 9.836, 13.69], [1.512, 6.119, 15.04], [7.384, 0.381, 14.502], [10.42, 7.938, 16.438], [8.025, 4.052, 9.673], [6.61, 9.294, 18.289], [0.472, 9.344, 15.484], [0.992, 7.088, 12.548], [4.375, 2.387, 17.152], [1.802, 9.165, 18.13]]}, "structure_after_r2SCAN": {"cell_angstrom": [10.5, 10.5, 29.0], "elements": "O Si Si Si O O O Si O O O O O O O Si O O Si Si O O Si O O Si O O Si O Si O Si O Si O O O Si O O O O O Si Si O O O Si O O O O Si O O Si O O O O O Si O Si O Si Si Si O O O O Hf O O O Hf Hf O Hf O Hf Hf O O Hf O O O O Hf O O O O Hf Hf O O O Hf O O Hf O O O O Hf O Hf Hf O O Hf Hf Hf O O O O O O O O O Hf O O Hf Hf Hf Hf O O O O Hf O O O O O O Al O Al Ba O Ba Ba Ba Al O O O Al O O O", "tags": "000101011001010100111011011100010111100000010000100101010111101011000101121212111112222212121112122222221121222112121211212212111121221211222111111111111111111111", "positions_angstrom": [[7.743, 0.365, 5.571], [9.655, 6.299, 8.19], [7.18, 1.645, 6.446], [10.158, 6.977, 11.161], [1.966, 5.513, 5.773], [2.856, 3.868, 9.76], [10.245, 7.582, 7.404], [1.618, 8.894, 10.104], [0.529, 10.046, 10.51], [6.762, 8.245, 5.376], [7.498, 1.3, 8.024], [9.531, 1.797, 10.001], [8.402, 5.485, 7.539], [2.893, 0.075, 16.368], [0.429, 5.288, 8.111], [8.328, 2.787, 10.502], [3.124, 0.401, 6.797], [3.268, 7.054, 7.535], [9.175, 9.295, 12.918], [3.628, 4.499, 11.04], [6.228, 0.251, 12.772], [9.973, 4.476, 5.819], [2.448, 7.157, 12.146], [1.812, 8.464, 15.388], [5.882, 6.712, 7.364], [9.683, 4.236, 12.679], [9.068, 8.038, 11.892], [7.068, 9.898, 10.142], [1.796, 0.036, 7.667], [5.55, 1.588, 6.246], [4.544, 6.226, 8.122], [0.853, 7.498, 10.101], [3.195, 3.532, 8.214], [9.223, 6.732, 9.683], [1.84, 2.604, 12.599], [8.748, 3.07, 12.104], [0.72, 3.734, 12.957], [1.057, 1.199, 8.562], [6.973, 10.341, 8.573], [4.412, 6.795, 5.237], [4.245, 4.676, 7.739], [9.366, 8.758, 5.385], [4.045, 2.17, 8.322], [5.191, 4.482, 11.34], [7.913, 9.271, 5.965], [8.308, 4.665, 6.142], [7.144, 5.593, 5.338], [2.264, 9.379, 8.713], [3.224, 3.357, 12.27], [2.872, 6.86, 5.957], [5.365, 10.351, 8.215], [4.639, 6.469, 9.664], [7.734, 9.245, 7.614], [2.716, 8.614, 11.314], [6.051, 6.814, 5.752], [1.358, 1.777, 11.306], [7.751, 3.126, 6.116], [7.224, 0.349, 11.458], [8.696, 0.116, 12.082], [8.135, 9.298, 14.208], [9.115, 4.452, 14.186], [1.903, 3.441, 7.202], [0.102, 9.471, 13.611], [0.908, 4.65, 6.679], [2.746, 5.771, 11.426], [2.412, 9.048, 16.738], [0.64, 10.018, 6.696], [0.274, 8.526, 6.205], [4.538, 0.976, 7.364], [0.479, 1.12, 10.087], [1.712, 7.989, 5.567], [7.017, 1.834, 10.882], [3.311, 6.05, 18.239], [1.522, 5.356, 21.721], [7.475, 1.993, 19.567], [9.495, 1.86, 21.514], [9.199, 1.53, 18.565], [1.523, 8.856, 21.724], [2.608, 1.701, 19.674], [1.833, 5.259, 19.46], [3.91, 0.358, 19.168], [7.156, 5.263, 19.506], [6.974, 0.123, 20.062], [2.988, 8.855, 23.121], [5.653, 0.112, 22.019], [6.768, 1.863, 21.722], [4.24, 5.361, 21.537], [5.653, 7.11, 22.019], [1.301, 1.912, 17.985], [4.283, 0.109, 23.494], [2.74, 3.993, 16.065], [7.099, 3.612, 23.538], [7.49, 8.77, 19.569], [5.642, 3.573, 15.918], [8.531, 3.874, 19.291], [6.765, 8.861, 21.724], [5.686, 0.148, 15.496], [2.988, 1.854, 23.121], [8.245, 1.86, 23.102], [9.538, 7.11, 23.468], [7.097, 0.113, 23.537], [9.494, 5.359, 21.514], [2.987, 5.355, 23.119], [4.24, 8.86, 21.538], [0.783, 6.95, 19.876], [0.082, 0.102, 18.22], [1.84, 7.104, 23.537], [3.207, 3.624, 19.179], [1.84, 3.605, 23.537], [4.284, 7.106, 23.494], [0.409, 0.105, 22.002], [5.989, 7.127, 19.95], [-0.319, 7.321, 18.147], [0.408, 3.605, 21.999], [1.056, 0.311, 19.95], [1.84, 0.105, 23.542], [4.24, 4.01, 17.326], [8.245, 5.359, 23.101], [-0.387, 3.353, 18.041], [0.686, 3.617, 19.885], [9.539, 3.607, 23.47], [8.384, 6.815, 18.982], [9.536, 0.11, 23.47], [4.284, 3.609, 23.495], [3.924, 8.547, 17.078], [4.241, 1.862, 21.538], [6.485, 1.578, 17.824], [0.195, 0.108, 16.217], [2.063, 2.028, 16.02], [0.458, 5.311, 17.871], [1.523, 1.854, 21.723], [4.93, 7.216, 18.234], [0.408, 7.106, 21.999], [8.244, 8.859, 23.102], [4.869, 0.178, 17.37], [6.767, 5.36, 21.722], [7.802, 1.785, 14.949], [6.084, 3.541, 19.912], [7.098, 7.11, 23.536], [5.653, 3.611, 22.02], [9.494, 8.86, 21.514], [0.206, 2.957, 15.964], [9.225, 9.17, 18.638], [8.374, 3.486, 16.766], [3.292, 7.281, 13.49], [2.158, 1.737, 13.962], [9.128, 3.062, 15.227], [9.608, 5.502, 11.737], [6.92, 2.532, 16.403], [5.774, 3.113, 13.174], [5.904, 5.524, 17.867], [6.88, 6.243, 10.505], [3.572, 9.755, 13.617], [1.25, 5.862, 14.908], [7.057, 0.152, 14.415], [9.989, 7.67, 16.211], [7.933, 4.06, 9.743], [6.165, 8.951, 18.102], [0.093, 9.093, 15.305], [0.842, 7.042, 12.479], [3.896, 2.046, 17.168], [1.352, 8.825, 17.947]]}, "run_times": ["melt and quench of 2 cells with the learned potential PET-MAD, 64 runs (162 atoms): 2,515 to 5,271 s each on 4 vCPUs (AMD EPYC, Intel Xeon).", "r²SCAN relaxation, 128 runs (162 atoms): 84 to 915 s each on 16 vCPUs (AMD EPYC, Intel Xeon).", "HSE06 single point, 4 runs (162 atoms): 379 to 1,149 s each on 16 vCPUs (AMD EPYC, Intel Xeon)."]}